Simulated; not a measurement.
{"formula": "YMnTeO6", "space_group": "C2/c", "property": "relaxed structure and formation energy", "method": {"name": "r²SCAN+U (U = 1.7 eV on Mn)", "program": "dft", "known_error": "On oxides and halides with a U in our tests, it missed measured formation enthalpies by 0.03 eV per atom and volumes by 1% on average. Its competing phases and elements may have used any of our builds. Put on one zero, their energies agreed within 0.13 meV per atom in nine of ten, but about one magnetic run in fifty ended in another state."}, "notes": ["A learned potential took the relaxation's first steps, and DFT finished it. No distortion of lower symmetry was looked for, except any that an order of spins or orbitals brings, so the crystal may be unstable against one.", "The values with spin–orbit coupling rest on a further run, with no atom moved and the spins started along c. All the others leave it out.", "The hull is built from a list of measured and predicted phases of these elements, in the same method. Most of those were relaxed by a learned potential and then loosely by DFT, which in a few left the potential's cell as it was.", "The energies of the metals with a U, and of O₂, F₂ and Cl₂, each have a shift that is fitted to measured formation enthalpies.", "A label such as O1 counts that element's sites, in the structure's order.", "Its gap is called direct or indirect in the zone of the magnetic cell, which is twice as large as the crystal's primitive cell and folds its bands.", "In our tests on oxides, the gap in r²SCAN with a U missed measured ones by 0.5 eV on average, and was about as often too wide as too narrow.", "r²SCAN+U can choose the wrong magnetic order, or give one to a crystal that really has none.", "With a U, an order of the d orbitals can distort a crystal far more than it really does."], "caution": "Some of these results are doubtful; see the notes after them.", "structure": {"cell": {"a": 5.283, "b": 8.736, "c": 9.715, "beta": 91.46}, "sites": [["Y", "4a", 0, 0, 0], ["Mn", "4e", 0, 0.3294, 0.25], ["Te", "4e", 0, 0.6665, 0.25], ["O", "8f", 0.1361, 0.4978, 0.3592], ["O", "8f", 0.1565, 0.1881, 0.8679], ["O", "8f", 0.1889, 0.1737, 0.3541]], "relaxed_in": "r²SCAN+U (U = 1.7 eV on Mn)", "before_relaxation": {"source": "a calculated one from the Open Quantum Materials Database", "space_group": "P-31c", "cell": {"a": 5.174, "c": 9.633}, "sites": [["Y", "2b", 0, 0, 0], ["Mn", "2c", "1/3", "2/3", 0.25], ["Te", "2d", "2/3", "1/3", 0.25], ["O", "12i", 0.0133, 0.3673, 0.6372]]}}, "values": {"formation_energy_eV_per_atom": -2.28, "energy_above_hull_meV_per_atom": 0, "band_gap_eV": 1.62, "gap_is_direct": false, "least_direct_gap_eV": 1.65, "density_g_per_cm3": 5.44, "volume_Å3_per_atom": 12.45, "magnetic_order": "antiferromagnetic", "kind_of_order_is_decided_in_this_method": true, "net_moment_μB_per_formula_unit": 0.0, "formation_energy_with_spin_orbit_eV_per_atom": -2.272, "band_gap_with_spin_orbit_eV": 1.62, "dimensions_of_bonding": 3, "is_polar": false, "nearest_neighbours_Å": {"Te–O": 1.89, "Mn–O": 1.94, "Y–O": 2.26}, "neighbours": {"Y": "6 O (2 at 2.26, 2 at 2.32 and 2 at 2.33 Å) [YO₆ octahedron]", "Mn": "6 O (2 at 1.94, 2 at 1.95 and 2 at 2.18 Å) [MnO₆ octahedron, uneven bonds, angles 79 to 96°]", "Te": "6 O (2 at 1.89, 2 at 1.94 and 2 at 1.95 Å) [TeO₆ octahedron, angles 81 to 95°]", "O1": "1 Mn at 1.94 Å, 1 Te at 1.94 Å (Mn–O–Te 99°) and 1 Y at 2.33 Å", "O2": "1 Te at 1.89 Å, 1 Mn at 2.18 Å and 1 Y at 2.26 Å", "O3": "1 Te at 1.95 Å, 1 Mn at 1.95 Å (Te–O–Mn 100°) and 1 Y at 2.32 Å"}, "shortest_distances_of_other_pairs_Å": {"Y–Mn": 3.77}, "lowest_mixture_of_other_formulas": [{"formula": "Mn2TeO6", "space_group": "P312", "share_of_atoms": 0.5, "formation_energy_eV_per_atom": -1.665, "structure_is_from": "our own calculations"}, {"formula": "Y2TeO6", "space_group": "P2_12_12_1", "share_of_atoms": 0.5, "formation_energy_eV_per_atom": -2.888, "structure_is_from": "the Materials Project"}], "energy_above_that_mixture_meV_per_atom": -4}, "notes_on_the_results": {"notes": ["The lowest orders that were compared lie within 1 meV per magnetic atom of each other, so in this method the crystal would order only below about 10 K, if at all, unless other pairs of spins couple more strongly.", "The crystal's relaxation began in space group P-31c with 18 atoms in the primitive cell, and didn't keep that symmetry.", "Through its 6 O, Y shares corners with 6 Mn and 6 Te. Through its 6 O, Mn shares edges with 3 Te, and corners with 6 Y. Through its 6 O, Te shares edges with 3 Mn, and corners with 6 Y.", "The formation energy is relative to hcp Y (ferromagnetic in r²SCAN, unlike the real metal; the moments lower that metal by about 40 meV per Y atom), Mn's fitted energy, trigonal Te and O₂'s fitted energy.", "No other structure of this formula was found to lie lower.", "Occupations of the d shells' natural orbitals, out of 1 for each spin, with U = 1.7 eV on Mn: Mn, majority 1.00 × 2, 0.99 × 2, 0.44 and minority 0.25, 0.16, 0.08, 0.06 × 2.", "The electrons with a U may settle in several states, and this is the lowest that a search found in this cell. The orbitals with a U have less symmetry than the starting structure, and the atoms were free to follow."]}, "run_times": {"relaxation_and_ground_state": ["The learned potential PET-OMat, first guess at the structure, which DFT may not use (18 atoms): 7 s on 4 vCPUs (AMD EPYC).", "r²SCAN+U single point (18 atoms, 48 k-points, spin-polarised): 35 s on 4 vCPUs (Intel Xeon Platinum 8488C).", "r²SCAN+U search for the lowest filling of the orbitals, 3 runs (spin-polarised, light settings): from 24 s (36 atoms, 6 k-points) to 3.6 min (18 atoms, 12 k-points) on 4 vCPUs (Intel Xeon 6975P-C), summing to 4.6 min.", "r²SCAN+U single point, 13 runs (spin-polarised): from 13 s to 47 s (both of those: 18 atoms, 48 k-points) on 4 vCPUs, summing to 5.8 min.", "r²SCAN+U single point, 10 runs (spin-polarised, light settings): from 13 s (18 atoms, 72 k-points) to 36 s (36 atoms, 36 k-points) on 16 vCPUs (AMD EPYC), summing to 4.1 min.", "r²SCAN+U relaxation, 3 runs (18 atoms, spin-polarised): from 73 s (48 k-points, 9 steps) to 2.4 min (108 k-points, 12 steps) on 4 vCPUs, summing to 4.9 min.", "r²SCAN+U relaxation, 2 runs (spin-polarised): 5 s (18 atoms, 180 k-points, 2 steps) and 6 s (36 atoms, 90 k-points, 3 steps) on one H100 GPU.", "r²SCAN+U single point with band energies (36 atoms, 90 k-points, bands at 47 k-points, spin-polarised): 4 s on one H100 GPU.", "r²SCAN+U single point with band energies (36 atoms, 90 k-points, bands at 28 k-points, spin-polarised): 4.0 min on 4 vCPUs (Intel Xeon Platinum 8488C).", "r²SCAN+U single point with band energies, 2 runs (36 atoms, spin-polarised): 14 s (16 k-points, bands at 15 k-points) and 27 s (90 k-points, bands at 10 k-points) on 16 vCPUs (AMD EPYC).", "r²SCAN+U+SOC single point with band energies (36 atoms, 16 k-points, bands at 15 k-points): 3.5 min on 16 vCPUs (AMD EPYC).", "Together these used 3.5 vCPU-hours and 16 s of an H100."]}}